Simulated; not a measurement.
{"formula": "Sc2Rh2O7", "space_group": "Fd-3m", "property": "orbital make-up of the electronic states", "method": {"name": "r²SCAN, with Löwdin's projections of the states", "program": "our DFT code", "known_error": "In our tests on 61 crystals, our DFT code and VASP agreed within 0.05 eV on a centre and 1 point on a share nine times in ten, but another choice of orbitals often changes a share by 10 to 60% of itself, and typically moves a centre by 0.1 eV, or by 0.3 for an early metal's d and 0.7 for a metal's p."}, "notes": ["Our DFT code projects the states on free atoms' orbitals, made orthogonal by Löwdin's method, and our own script averages over energy, so counts and shares are approximate.", "A shell's centre is the mean energy of the middle 80% of its filled states, over all its element's atoms, and its marks are the means around their 10% and 90% points. Its count includes its share of the bonds, so a formally empty shell has one too.", "What a shell has below the lowest energy that is counted, as in the 2s bands of N, O and F, is left out, so its count can be short.", "Energies are from the Fermi level, and states are counted down to −12 eV. A shell may have gaps between its marks, so its centre is a mean and needn't be a level. Weight in a distant band can pull a mark far out, and the centre too.", "Densities of states are of both spins, and are converged to about 5%, except beside narrow peaks and in dips. Those at the Fermi level are averaged over about 0.1 eV, so beside a steep edge they take in its tail.", "The rest of the states lies in shells that aren't named, such as most elements' outer s, or in no orbital, as between the atoms. Most metals' empty p shells aren't projected on, so their neighbours' counts and shares take in part of that weight.", "The d shell of Sc is wide enough to take in part of the neighbours' states, so its weight in the filled states and at the Fermi level can be too high.", "The remaining notes are on the crystal's structure and ground state.", "Without a U, r²SCAN can turn an insulating oxide or halide with moments into a metal.", "r²SCAN can give a metal moments that are too large, or that the real one lacks, and can choose the wrong order."], "caution": "The crystal's structure or ground state is in some doubt; see the notes after the results.", "structure": {"origin_choice": 2, "cell": {"a": 9.801}, "sites": [["Sc", "16c", 0, 0, 0], ["Rh", "16d", 0.5, 0.5, 0.5], ["O", "8a", 0.125, 0.125, 0.125], ["O", "48f", 0.4065, 0.125, 0.125]], "relaxed_in": "r²SCAN", "starting_structure": "a calculated one from the Alexandria database"}, "values": {"filled_shells": {"Sc 3d": {"electrons_per_atom": 1.1, "centre_eV": -3.77, "lower_mark_eV": -6.1, "upper_mark_eV": -1.2}, "Rh 4d": {"electrons_per_atom": 6.9, "centre_eV": -3.2, "lower_mark_eV": -6.8, "upper_mark_eV": -0.4}, "O 2p": {"electrons_per_atom": 4.9, "centre_eV": -3.76, "lower_mark_eV": -6.5, "upper_mark_eV": -1.3}}, "states_at_the_fermi_level_per_eV_per_atom": 0.25, "mean_states_per_eV_per_atom_in_ranges_from_the_fermi_level": {"−1.5 to 0 eV": 0.62, "−0.3 to 0 eV": 0.32, "0 to 0.3 eV": 0.22, "0 to 1.5 eV": 0.12}, "shares_at_the_fermi_level_percent": {"Rh 4d": 61, "O 2p": 33, "Sc 3d": 4, "the rest": 2}, "states_at_the_fermi_level_per_eV_per_atom_of_its_element": {"Sc 3d": 0.057, "Rh 4d": 0.86, "O 2p": 0.13}}, "ground_state": {"method": "r²SCAN", "program": "our DFT code", "energy_above_hull_meV_per_atom": 71, "magnetic_order": "ferromagnetic"}, "notes_on_the_results": {"notes": ["Within 1.5 eV of the Fermi level the density of states, per eV and atom and averaged over about 0.1 eV, is highest (0.92) at −0.75 eV. It stays above half of that from −1.13 to −0.28 eV. Within 1.5 eV of the Fermi level it is lowest (0.000) at +1.35 eV.", "The remaining notes are on the crystal's structure and ground state.", "The Rh ions lie on a symmetry axis and, by a rough count from the net moment, may have their d level partly filled, and no run started from a Jahn–Teller distortion that alternates from ion to ion. So r²SCAN could have missed a gap that needs such a distortion, or an order of the orbitals or charges.", "The ground state leaves out spin–orbit coupling, which is strong on Rh, and can change or remove the moments, and with them the order and any gap."]}, "run_times": {"this_property": ["Our DFT code, r²SCAN single point with density of states (22 atoms, 7×7×7 k-mesh, 12×12×12 k-mesh for the density of states, spin-polarised): 37 s on 16 vCPUs (AMD EPYC)."]}}